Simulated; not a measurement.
{"formula": "MoO3", "space_group": "Pnma", "property": "the optical frequencies, with the atoms that move in each", "method": {"name": "lattice dynamics at Γ, starting from the crystal as relaxed in r²SCANh", "program": "our DFT code", "run_in": "r²SCANh", "as_run": ["Our DFT code calculated the vibrations at Γ by perturbation theory in r²SCANh, for the relaxed crystal. The force constants come from a coarser k-mesh than usual, and are corrected by the change that r²SCAN shows between the two."], "in_general": "The harmonic frequencies at the zone centre of the primitive cell are calculated in the ground state's own method and magnetic order, for a metal or an insulator. They leave out the longitudinal shift, anharmonicity and the rest of the zone, so they can't show that a crystal is stable. Against 15 or more crystals' measurements, r²SCAN's and HSE06's highest frequency was typically 2 or 3% off, more if soft. Our DFT code gives the force constants, or VASP the forces on displaced atoms, from which our own scripts take them. The scripts impose the crystal's symmetry and the acoustic sum rule, and find the modes."}, "notes": ["Our DFT code calculated the vibrations at Γ by perturbation theory in r²SCANh, for the relaxed crystal. The force constants come from a coarser k-mesh than usual, and are corrected by the change that r²SCAN shows between the two."], "structure": {"cell": {"a": 14.461, "b": 3.663, "c": 3.915}, "sites": [["Mo", "4c", 0.1005, 0.25, 0.0791], ["O", "4c", 0.086, 0.25, 0.5183], ["O", "4c", 0.2145, 0.25, 0.0341], ["O", "4c", 0.4369, 0.25, 0.5]], "relaxed_in": "r²SCANh", "starting_structure": "a measured one from the Crystallography Open Database"}, "values": {"lowest_optical_vibration_at_Γ_in_cm⁻¹": 31, "highest_vibration_at_Γ_without_the_longitudinal_shift_in_cm⁻¹": 1086}, "notes_on_the_results": {"notes": ["Optical vibrations at Γ in cm⁻¹, each with the element that has the largest share of its kinetic energy: 31 (67% Mo), 44 (69% Mo), 48 (70% Mo), 77 (70% Mo), 91 (75% Mo), 109 (73% Mo), 122 (83% Mo), 139 (70% Mo), 141 (70% Mo), 192 (100% O), 204 (90% O), 224 (96% O), 225 (95% O), 237 (98% O), 241 (100% O), 249 (99% O), 262 (99% O), 267 (71% O), 282 (78% O), 284 (84% O), 292 (85% O), 345 (86% O), 347 (89% O), 348 (87% O), 352 (83% O), 365 (93% O), 370 (96% O), 371 (90% O), 376 (92% O), 444 (81% O), 478 (90% O), 479 (90% O), 497 (84% O), 539 (96% O), 540 (96% O), 650 (98% O), 650 (98% O), 801 (90% O), 809 (90% O), 810 (90% O), 811 (90% O), 1031 (88% O), 1081 (85% O), 1083 (85% O), 1086 (85% O). In a polar crystal these are the transverse frequencies.", "Each element's frequency in cm⁻¹, if one of its atoms moved in every primitive cell, all in step, with the other atoms held, as a root mean square over sites and directions: Mo 333 and O 529. That leaves out the forces between an atom and its own copies, the nearest 3.7 Å away, so an atom that moved alone could be far faster. The root mean square of all the frequencies at Γ, with the three acoustic ones as zero, is 487 cm⁻¹."]}, "run_times": {"this_calculation": ["Our DFT code, r²SCANh DFPT Γ-point phonons with their ground state (16 atoms, 18 k-points): 18 min on 16 vCPUs (AMD EPYC).", "Our DFT code, r²SCAN DFPT Γ-point phonons with their ground state, 2 runs (16 atoms): 70 s (18 k-points) and 2.1 min (50 k-points) on 16 vCPUs (AMD EPYC).", "Together these used 5.8 vCPU-hours."]}}